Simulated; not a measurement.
{"subject": "Diffusion of Nb in place of Si, with one Si vacancy, along the (211) twin boundary of MoSi2 (C11b)", "series": ["Vacancies, alone or with a guest, diffusing along the (211) twin boundary of MoSi2 (C11b), in which the moving element changes", "Diffusion of Nb in place of Si, with one Si vacancy, along grain boundaries of MoSi2 (C11b), in which the boundary changes"], "method": "Plane-wave PAW r²SCAN, at a cutoff of 450 eV, with no spin–orbit coupling, zero-point energy, tunnelling or entropy. The periodic cell has 162 sites and one defect, 8.4 Å from its images. Its size is fixed, as are the atoms at its second boundary, 12.9 Å away. The perfect crystal's cell has 81 sites, and meshes that are about as dense. The perfect crystal's lowest form was also relaxed in r²SCAN in a cell of 432 sites. That changes its lowest energy by -0.36 eV in r²SCAN, -0.30 eV in PBEsol and -0.31 eV in RPBE, and the segregation energies count from there. The perfect crystal's barriers are still the smaller cell's. A learned potential proposed the defect's forms and the hops between them, some of several atoms at once, within about 4.5 Å of the boundary. An optimiser of ours then relaxed on r²SCAN's forces the forms that might be lowest, and the forms and saddles of the lowest routes, aiming at 0.03 eV/Å, on 4 k-points and with a Gaussian smearing of 0.25 eV. Those runs had no spin. It passed by those of the host's hops that the potential, corrected by the case's DFT results, put about 0.3 eV or more under their route's top. Hops in which atoms pass from site to site in a ring round the cell, or that take an antisite about half its width from the rest of the defect, were left out. Each relaxed hop was traced from end to end, in steps that move no atom by more than about 1 Å, so a short one may have no points but its ends and its top. No frequencies were calculated. Each energy is a single point on 27 k-points, with a search for lower electronic states, extrapolated from a smearing of 0.15 eV. There the program solves a few k-points and interpolates to the rest, and the search's trials take a coarser mesh. The other methods are such single points on r²SCAN's deciding structures, on 27 k-points, scaled to their own volume of MoSi2: PBEsol (300 eV, lengths × 0.9978) and RPBE (300 eV, lengths × 1.0101). Lengths, charges and moments are r²SCAN's. A route is a chain of hops that carries Nb on without end, at least partly along the named direction, and its migration barrier is its highest point over that defect's lowest form. A guest and its vacancy or extra atom travel together, within about half the cell's width, so routes on which they part are left out. Of the host's atoms only Si was sent from site to site, so forms and routes with antisites weren't sought, though any that turned up count. They could raise or lower the barrier. Each migration barrier counts from the lowest state in its own cell, so where the boundary binds the mover it can have a higher one than the crystal and still carry more.", "known_errors": "In random cases without a gap, a second search, twice as hard and on another potential, changed the easiest direction's value by 0.03 eV on average (2% of the mean value), and by over 0.1 eV in 4 of 32, and the other direction's by 0.02 eV on average (1% of the mean value), and by over 0.1 eV in 3 of 32. In tests, mostly of metals' grain boundaries, a new search in a cell of about twice the area changed the easiest direction's value by 0.15 eV on average (8% of the mean value), and by over 0.1 eV in 7 of 12, and the other direction's by 0.13 eV on average (6% of the mean value), and by over 0.1 eV in 3 of 11. One ordered boundary or interface at 0 K isn't a real one, which is more disordered and has many routes. In MoSi2 and WSi2 a defect's energy can converge slowly with the cell's size. So a weak binding's sign may differ at a lower coverage. ", "lab_check": "Too few measurements could be compared to pass or fail our migration barriers in conducting compounds. The mean error of r²SCAN was 1.56 eV for 3 loosely measured activation energies of guests in films of TiN (205% of their size, with all of ours too high). Such measurements disagree widely, and a film may have open gaps between its grains.", "clean_boundary": {"method": "r²SCAN", "crystal": "C11b", "disorientation_deg": 42.11, "energy_J_m2": 1.551, "excess_volume_A": 0.22, "work_of_separation_J_m2": 3.24, "roomiest_hole_radius_A": 2.23, "roomiest_hole_radius_in_the_bulk_A": 1.73, "repeat_in_coincidence_cells": 1, "found_by": "A search of 886 trials on interatomic potentials, ranked by the learned PET-MAD, varied the grains' slide, the boundary's number of atoms and its repeat, at the crystal's composition. r²SCAN relaxed the lowest candidates, and this is the lowest of those that ended soundly, or the simplest that ties with it."}, "in_the_perfect_crystal": [{"defect": "Nb in place of Si, with one Si vacancy", "searched": {"PET-MAD": {"starts": 42, "forms": 11, "paths": 23}, "r²SCAN": {"forms": 2, "paths": 2}}, "forms": [{"form": "A", "Nb": {"neighbours_A": {"Mo": [2.5, 2.56, 2.84, 2.84], "Si": [2.63, 2.63, 2.74, 2.74, 2.89, 3.03]}, "next_atom_beyond_those_A": 3.29, "Voronoi_volume_A3": 16.5, "from_the_nearest_Si_site_A": 0.7, "Bader_charge_e": 1.02}, "emptiest_Si_site_before_it_was_emptied": {"neighbours_A": {"Si": [2.58, 2.63, 2.63, 2.63, 2.63, 3.2, 3.2, 3.2, 3.2], "Mo": [2.6, 2.6, 2.6, 2.6, 2.62]}, "next_atom_beyond_those_A": 4.11, "Voronoi_volume_A3": 13.4}, "nearest_atom_to_that_site_now_A": 1.93, "Nb_to_that_A": 1.93, "over_the_lowest_form_eV": {"r²SCAN": 0.0}}, {"form": "B", "Nb": {"neighbours_A": {"Mo": [2.63, 2.65, 2.65, 2.7, 2.7], "Si": [2.65, 2.65, 2.66, 2.71, 2.71, 3.18, 3.18, 3.31]}, "next_atom_beyond_those_A": 4.05, "Voronoi_volume_A3": 14.4, "from_the_nearest_Si_site_A": 0.08, "Bader_charge_e": 0.92}, "emptiest_Si_site_before_it_was_emptied": {"neighbours_A": {"Si": [2.58, 2.63, 2.63, 2.63, 2.63, 3.2, 3.2, 3.2, 3.2], "Mo": [2.6, 2.6, 2.6, 2.6, 2.62]}, "next_atom_beyond_those_A": 4.11, "Voronoi_volume_A3": 13.4}, "nearest_atom_to_that_site_now_A": 2.48, "Nb_to_that_A": 3.14, "over_the_lowest_form_eV": {"r²SCAN": 1.13}}], "main_hops": [{"hop": 1, "between_forms": ["A", "A"], "atoms_that_move_A": [["Nb", 1.24]], "Nb_at_the_top": {"neighbours_A": {"Mo": [2.48, 2.48], "Si": [2.64, 2.64, 2.64, 2.64]}, "next_atom_beyond_those_A": 3.19, "Voronoi_volume_A3": 17.0, "Bader_charge_e": 1.03}, "top_over_its_two_ends_eV": {"r²SCAN": [0.35, 0.35]}, "top_over_the_lowest_form_eV": {"r²SCAN": 0.35}}, {"hop": 2, "between_forms": ["A", "B"], "atoms_that_move_A": [["Si", 2.46]], "Si_at_the_top": {"neighbours_A": {"Mo": [2.38, 2.49, 2.69], "Si": [2.39, 2.5, 2.95], "Nb": [2.7]}, "next_atom_beyond_those_A": 3.04, "Voronoi_volume_A3": 16.2, "Bader_charge_e": -0.08}, "top_over_its_two_ends_eV": {"r²SCAN": [1.38, 0.25]}, "top_over_the_lowest_form_eV": {"r²SCAN": 1.38}}], "lowest_route_in_any_direction": {"hops_in_a_repeat": 10, "repeat_A": 4.53, "highest_hop": 2, "migration_barrier_eV": {"r²SCAN": 1.38, "PBEsol": 1.38, "RPBE": 1.29}}}], "at_the_boundary": [{"defect": "Nb in place of Si, with one Si vacancy", "searched": {"PET-MAD": {"starts": 169, "forms": 147, "paths": 201}, "r²SCAN": {"forms": 16, "paths": 12, "further_tops_looked_at": 2}}, "forms": [{"form": "A", "Nb": {"height_A": 0.0, "neighbours_A": {"Si": [2.62, 2.62, 2.77, 2.77, 2.79], "Mo": [2.86, 2.87, 2.9, 2.92, 2.93]}, "next_atom_beyond_those_A": 3.5, "Voronoi_volume_A3": 17.7, "from_the_nearest_Si_site_A": 1.31, "Bader_charge_e": 1.03}, "emptiest_Si_site_before_it_was_emptied": {"height_A": 1.23, "neighbours_A": {"Si": [2.45, 2.5, 2.61, 2.68, 2.73], "Mo": [2.47, 2.61, 2.61, 2.67]}, "next_atom_beyond_those_A": 3.04, "Voronoi_volume_A3": 13.9}, "nearest_atom_to_that_site_now_A": 1.32, "Nb_to_that_A": 1.32, "over_the_lowest_form_eV": {"r²SCAN": 0.0}}, {"form": "B", "Nb": {"height_A": 0.11, "neighbours_A": {"Si": [2.62, 2.64, 2.73, 2.76, 3.06, 3.23], "Mo": [2.66, 2.7, 2.72, 2.82, 3.07, 3.27]}, "next_atom_beyond_those_A": 3.56, "Voronoi_volume_A3": 16.4, "from_the_nearest_Si_site_A": 0.13, "Bader_charge_e": 0.94}, "emptiest_Si_site_before_it_was_emptied": {"height_A": 1.23, "neighbours_A": {"Si": [2.45, 2.5, 2.61, 2.68, 2.73], "Mo": [2.47, 2.61, 2.61, 2.67]}, "next_atom_beyond_those_A": 3.04, "Voronoi_volume_A3": 13.9}, "nearest_atom_to_that_site_now_A": 2.25, "Nb_to_that_A": 2.63, "over_the_lowest_form_eV": {"r²SCAN": 0.8}}, {"form": "C", "Nb": {"height_A": 1.01, "neighbours_A": {"Si": [2.43, 2.69, 2.73, 2.73], "Mo": [2.64, 2.66, 2.71, 2.73]}, "next_atom_beyond_those_A": 3.18, "Voronoi_volume_A3": 16.7, "from_the_nearest_Si_site_A": 0.23, "Bader_charge_e": 0.84}, "emptiest_Si_site_before_it_was_emptied": {"height_A": 0.0, "neighbours_A": {"Si": [2.55, 2.68, 2.68, 2.73, 2.73], "Mo": [2.62, 2.62, 2.68, 2.77]}, "next_atom_beyond_those_A": 3.2, "Voronoi_volume_A3": 15.3}, "nearest_atom_to_that_site_now_A": 2.36, "Nb_to_that_A": 2.59, "over_the_lowest_form_eV": {"r²SCAN": 2.38}}, {"form": "D", "Nb": {"height_A": 2.35, "neighbours_A": {"Si": [2.54, 2.66, 2.76, 2.86, 2.87, 3.15], "Mo": [2.54, 2.61, 2.78, 2.91, 3.0]}, "next_atom_beyond_those_A": 3.3, "Voronoi_volume_A3": 16.2, "from_the_nearest_Si_site_A": 0.45, "Bader_charge_e": 0.99}, "emptiest_Si_site_before_it_was_emptied": {"height_A": 1.99, "neighbours_A": {"Si": [2.41, 2.57, 2.61, 2.62, 2.65], "Mo": [2.58, 2.59, 2.6, 2.64, 2.65]}, "next_atom_beyond_those_A": 3.22, "Voronoi_volume_A3": 13.3}, "nearest_atom_to_that_site_now_A": 2.21, "Nb_to_that_A": 2.21, "over_the_lowest_form_eV": {"r²SCAN": 2.5}}, {"form": "E", "Nb": {"height_A": 2.2, "neighbours_A": {"Si": [2.56, 2.56, 2.68, 2.68, 2.7, 2.98, 3.1], "Mo": [2.58, 2.61, 2.64, 2.65, 2.91]}, "next_atom_beyond_those_A": 3.93, "Voronoi_volume_A3": 14.0, "from_the_nearest_Si_site_A": 0.25, "Bader_charge_e": 0.91}, "emptiest_Si_site_before_it_was_emptied": {"height_A": 1.23, "neighbours_A": {"Si": [2.45, 2.5, 2.61, 2.68, 2.73], "Mo": [2.47, 2.61, 2.61, 2.67]}, "next_atom_beyond_those_A": 3.04, "Voronoi_volume_A3": 13.9}, "nearest_atom_to_that_site_now_A": 2.34, "Nb_to_that_A": 5.21, "over_the_lowest_form_eV": {"r²SCAN": 2.65}}, {"form": "F", "Nb": {"height_A": 2.24, "neighbours_A": {"Si": [2.52, 2.55, 2.73, 2.79, 2.8], "Mo": [2.54, 2.63, 2.65, 2.92, 2.93]}, "next_atom_beyond_those_A": 3.38, "Voronoi_volume_A3": 16.1, "from_the_nearest_Si_site_A": 0.4, "Bader_charge_e": 0.89}, "emptiest_Si_site_before_it_was_emptied": {"height_A": 2.45, "neighbours_A": {"Si": [2.57, 2.59, 2.65, 2.66, 2.77, 3.07, 3.18, 3.2, 3.22], "Mo": [2.58, 2.61, 2.62, 2.62, 2.74]}, "next_atom_beyond_those_A": 4.1, "Voronoi_volume_A3": 13.9}, "nearest_atom_to_that_site_now_A": 2.31, "Nb_to_that_A": 2.31, "over_the_lowest_form_eV": {"r²SCAN": 3.03}}], "main_hops": [{"hop": 1, "between_forms": ["F", "D"], "atoms_that_move_A": [["Nb", 1.87]], "Nb_at_the_top": {"height_A": 2.32, "neighbours_A": {"Mo": [2.44, 2.53], "Si": [2.47, 2.56, 2.61]}, "next_atom_beyond_those_A": 3.05, "Voronoi_volume_A3": 17.6, "Bader_charge_e": 0.9}, "top_over_its_two_ends_eV": {"r²SCAN": [0.43, 0.97]}, "top_over_the_lowest_form_eV": {"r²SCAN": 3.47}}, {"hop": 2, "between_forms": ["F", "E"], "atoms_that_move_A": [["Si", 2.75]], "Si_at_the_top": {"height_A": 1.49, "neighbours_A": {"Si": [2.24, 2.39], "Mo": [2.45, 2.52, 2.52]}, "next_atom_beyond_those_A": 2.92, "Voronoi_volume_A3": 16.3, "Bader_charge_e": -0.31}, "top_over_its_two_ends_eV": {"r²SCAN": [0.48, 0.86]}, "top_over_the_lowest_form_eV": {"r²SCAN": 3.51}}, {"hop": 3, "between_forms": ["C", "B"], "atoms_that_move_A": [["Nb", 2.5]], "Nb_at_the_top": {"height_A": 0.76, "neighbours_A": {"Si": [2.45], "Mo": [2.5, 2.51, 2.54]}, "next_atom_beyond_those_A": 3.14, "Voronoi_volume_A3": 18.7, "Bader_charge_e": 0.78}, "top_over_its_two_ends_eV": {"r²SCAN": [1.43, 3.01]}, "top_over_the_lowest_form_eV": {"r²SCAN": 3.81}}], "lowest_route_along_[1-20]": {"hops_in_a_repeat": 17, "repeat_A": {"[1-20]": 7.16, "[21-5]": 0.0}, "highest_hop": 2, "migration_barrier_eV": {"r²SCAN": 3.51, "PBEsol": 3.5, "RPBE": 3.23}}, "lowest_route_along_[21-5]": {"hops_in_a_repeat": 8, "repeat_A": {"[1-20]": 2.15, "[21-5]": 3.97}, "highest_hop": 3, "migration_barrier_eV": {"r²SCAN": 3.81, "PBEsol": 3.68, "RPBE": 3.5}}}], "result": {"in the perfect crystal": {"migration_barrier_eV": {"r²SCAN": 1.38, "PBEsol": 1.38, "RPBE": 1.29}}, "along [1-20]": {"migration_barrier_eV": {"r²SCAN": 3.51, "PBEsol": 3.5, "RPBE": 3.23}}, "along [21-5]": {"migration_barrier_eV": {"r²SCAN": 3.81, "PBEsol": 3.68, "RPBE": 3.5}}, "segregation_energy_eV_negative_if_bound": {"r²SCAN": -2.7, "PBEsol": -2.64, "RPBE": -2.4}, "easiest_direction_less_the_perfect_crystal_eV": {"r²SCAN": 2.13, "PBEsol": 2.12, "RPBE": 1.93}, "agreement": "The methods agree on the sign. In r²SCAN, PBEsol and RPBE the migration barrier is higher along the boundary. They span 0.20 eV, or 9% of the largest.", "log10_rates": {"about": "The common logarithm of (kT/h) exp(−E/kT), per second, with that migration barrier as E. The prefactor is assumed, and entropies and correlation are left out, so it may be off by a few powers of ten. It's for a defect that is already there.", "at_100_C": {"easiest direction": {"r²SCAN": -34.5, "PBEsol": -34.4, "RPBE": -30.7, "spread": 3.8}, "perfect crystal": {"r²SCAN": -5.7, "PBEsol": -5.7, "RPBE": -4.5, "spread": 1.2}}, "at_400_C": {"easiest direction": {"r²SCAN": -13.1, "PBEsol": -13.1, "RPBE": -11.0, "spread": 2.1}, "perfect crystal": {"r²SCAN": 2.8, "PBEsol": 2.8, "RPBE": 3.5, "spread": 0.7}}}}, "structures": {"of": "Nb in place of Si, with one Si vacancy, at the boundary, relaxed in r²SCAN", "cell_A": [[9.3072, 3.9741, 0.0], [-2.8638, 7.9482, 0.0], [0.0, 0.0, 25.7905]], "boundary_at_z_A": 12.9, "symbols": "Mo Mo Mo Mo Mo Mo Mo Mo Mo Si Si Si Si Si Si Si Si Si Si Si Si Si Si Si Si Si Si Mo Mo Mo Mo Mo Mo Mo Mo Mo Mo Mo Mo Mo Mo Mo Mo Mo Mo Mo Mo Mo Mo Mo Mo Mo Mo Mo Mo Mo Mo Mo Mo Mo Mo Mo Mo Mo Mo Mo Mo Mo Mo Mo Mo Mo Si Si Si Si Si Si Si Si Si Si Si Si Si Si Si Si Si Si Si Si Si Si Si Si Si Si Si Si Si Si Si Si Si Si Si Si Si Si Si Si Si Si Si Si Si Si Si Si Si Si Si Si Si Si Si Si Si Si Si Si Si Si Si Si Si Si Si Si Si Si Si Si Si Si Si Si Si Si Si Si Si Si Si Si Si Si Si Si Nb", "lowest_form_A": [[2.23, -1.09, 0.0], [6.46, -0.9, 1.56], [6.46, -0.9, 24.23], [4.38, 2.89, 0.0], [8.61, 3.08, 1.56], [8.61, 3.08, 24.23], [6.52, 6.86, 0.0], [10.75, 7.05, 1.56], [10.75, 7.05, 24.23], [2.42, 1.41, 0.0], [4.62, 0.12, 0.0], [4.27, -2.28, 1.23], [1.44, 0.48, 1.99], [1.44, 0.48, 23.8], [4.27, -2.28, 24.56], [4.56, 5.38, 0.0], [6.77, 4.1, 0.0], [6.42, 1.69, 1.23], [3.59, 4.45, 1.99], [3.59, 4.45, 23.8], [6.42, 1.69, 24.56], [6.71, 9.36, 0.0], [8.92, 8.07, 0.0], [8.56, 5.66, 1.23], [5.74, 8.43, 1.99], [5.74, 8.43, 23.8], [8.56, 5.66, 24.56], [3.58, -0.65, 2.95], [0.72, -0.4, 4.33], [5.02, -0.13, 5.76], [2.15, 0.13, 7.15], [6.46, 0.39, 8.57], [3.59, 0.64, 9.96], [0.65, 0.85, 11.35], [5.01, 1.09, 12.9], [0.65, 0.85, 14.44], [3.59, 0.64, 15.83], [6.46, 0.39, 17.22], [2.15, 0.12, 18.64], [5.02, -0.13, 20.03], [0.72, -0.4, 21.46], [3.57, -0.65, 22.84], [5.72, 3.32, 2.95], [2.87, 3.58, 4.33], [7.17, 3.84, 5.75], [4.3, 4.1, 7.16], [8.6, 4.36, 8.56], [5.74, 4.62, 9.96], [2.86, 4.91, 11.35], [7.07, 5.05, 12.9], [2.85, 4.91, 14.45], [5.74, 4.62, 15.83], [8.59, 4.36, 17.23], [4.3, 4.1, 18.63], [7.17, 3.84, 20.04], [2.87, 3.58, 21.46], [5.72, 3.32, 22.84], [7.87, 7.3, 2.94], [5.02, 7.55, 4.33], [9.32, 7.82, 5.75], [6.45, 8.07, 7.15], [10.75, 8.34, 8.56], [7.91, 8.58, 9.95], [5.03, 8.83, 11.33], [9.25, 9.04, 12.9], [5.03, 8.83, 14.46], [7.91, 8.58, 15.84], [10.75, 8.34, 17.23], [6.45, 8.07, 18.64], [9.31, 7.82, 20.04], [5.02, 7.55, 21.46], [7.87, 7.3, 22.85], [3.62, 1.92, 2.46], [5.71, 0.74, 3.44], [5.74, -1.79, 3.86], [2.86, 1.02, 4.84], [2.88, -1.52, 5.27], [5.02, -2.7, 6.23], [2.16, 2.7, 6.71], [4.29, 1.53, 7.68], [4.3, -1.0, 8.12], [1.45, 1.78, 9.1], [1.47, -0.74, 9.49], [3.56, -1.91, 10.46], [5.74, -0.46, 10.91], [4.76, -1.37, 12.9], [2.62, -0.09, 12.89], [5.74, -0.46, 14.88], [3.56, -1.91, 15.33], [1.47, -0.74, 16.3], [1.45, 1.78, 16.7], [4.3, -1.0, 17.67], [4.29, 1.53, 18.11], [2.16, 2.7, 19.08], [5.02, -2.7, 19.56], [2.88, -1.52, 20.52], [2.86, 1.02, 20.94], [5.74, -1.79, 21.93], [5.71, 0.74, 22.36], [3.62, 1.92, 23.33], [5.76, 5.89, 2.46], [7.85, 4.71, 3.43], [7.89, 2.18, 3.85], [5.0, 4.99, 4.85], [5.02, 2.45, 5.27], [7.16, 1.27, 6.23], [4.3, 6.68, 6.7], [6.44, 5.49, 7.65], [6.44, 2.95, 8.1], [3.59, 5.75, 9.04], [3.56, 3.19, 9.62], [5.65, 2.06, 10.52], [7.88, 3.48, 10.9], [5.04, 6.25, 11.66], [6.96, 2.55, 12.89], [4.77, 3.81, 12.92], [5.04, 6.26, 14.13], [7.88, 3.48, 14.89], [5.65, 2.06, 15.28], [3.56, 3.19, 16.17], [3.59, 5.75, 16.75], [6.44, 2.95, 17.69], [6.44, 5.49, 18.14], [4.3, 6.68, 19.09], [7.16, 1.27, 19.56], [5.02, 2.45, 20.52], [5.0, 4.99, 20.94], [7.89, 2.18, 21.94], [7.85, 4.71, 22.36], [5.76, 5.89, 23.33], [7.91, 9.87, 2.45], [10.01, 8.69, 3.43], [10.04, 6.16, 3.85], [7.16, 8.96, 4.84], [7.17, 6.42, 5.26], [9.31, 5.24, 6.22], [6.45, 10.65, 6.69], [8.6, 9.47, 7.66], [8.62, 6.92, 8.08], [5.74, 9.73, 9.06], [5.77, 7.2, 9.48], [7.86, 6.02, 10.45], [10.12, 7.42, 10.89], [7.22, 10.22, 11.66], [9.0, 6.55, 12.9], [6.84, 7.82, 12.89], [7.22, 10.22, 14.13], [10.12, 7.42, 14.9], [7.86, 6.02, 15.34], [5.77, 7.2, 16.31], [5.74, 9.73, 16.73], [8.62, 6.92, 17.71], [8.6, 9.47, 18.14], [6.45, 10.65, 19.1], [9.31, 5.24, 19.57], [7.17, 6.42, 20.53], [7.16, 8.96, 20.95], [10.04, 6.16, 21.94], [10.0, 8.69, 22.36], [7.91, 9.87, 23.34], [2.49, 2.53, 12.89]], "top_of_the_easiest_route_A": [[2.23, -1.09, 0.0], [6.46, -0.9, 1.56], [6.46, -0.9, 24.23], [4.38, 2.89, 0.0], [8.61, 3.08, 1.56], [8.61, 3.08, 24.23], [6.52, 6.86, 0.0], [10.75, 7.05, 1.56], [10.75, 7.05, 24.23], [2.42, 1.41, 0.0], [4.62, 0.12, 0.0], [4.27, -2.28, 1.23], [1.44, 0.48, 1.99], [1.44, 0.48, 23.8], [4.27, -2.28, 24.56], [4.56, 5.38, 0.0], [6.77, 4.1, 0.0], [6.42, 1.69, 1.23], [3.59, 4.45, 1.99], [3.59, 4.45, 23.8], [6.42, 1.69, 24.56], [6.71, 9.36, 0.0], [8.92, 8.07, 0.0], [8.56, 5.66, 1.23], [5.74, 8.43, 1.99], [5.74, 8.43, 23.8], [8.56, 5.66, 24.56], [3.58, -0.65, 2.94], [0.72, -0.39, 4.32], [5.02, -0.13, 5.74], [2.15, 0.14, 7.1], [6.46, 0.41, 8.46], [3.51, 0.73, 9.87], [0.74, 0.92, 11.36], [4.92, 1.06, 12.95], [0.7, 0.88, 14.49], [3.58, 0.63, 15.85], [6.44, 0.38, 17.24], [2.14, 0.12, 18.66], [5.01, -0.14, 20.05], [0.72, -0.4, 21.47], [3.57, -0.66, 22.85], [5.72, 3.32, 2.93], [2.87, 3.58, 4.32], [7.17, 3.85, 5.73], [4.31, 4.1, 7.12], [8.6, 4.37, 8.55], [5.79, 4.58, 9.94], [2.96, 4.74, 11.47], [7.08, 5.05, 12.92], [2.84, 4.85, 14.52], [5.73, 4.61, 15.84], [8.58, 4.36, 17.24], [4.3, 4.09, 18.66], [7.16, 3.84, 20.05], [2.87, 3.58, 21.47], [5.72, 3.32, 22.85], [7.87, 7.3, 2.93], [5.02, 7.56, 4.32], [9.31, 7.82, 5.74], [6.45, 8.07, 7.13], [10.77, 8.32, 8.52], [7.84, 8.57, 9.98], [4.88, 8.76, 11.3], [9.26, 9.01, 13.02], [5.0, 8.83, 14.43], [7.89, 8.59, 15.89], [10.74, 8.32, 17.26], [6.43, 8.06, 18.66], [9.31, 7.81, 20.06], [5.01, 7.55, 21.47], [7.87, 7.29, 22.85], [3.62, 1.92, 2.44], [5.71, 0.74, 3.42], [5.74, -1.79, 3.84], [2.86, 1.02, 4.82], [2.87, -1.52, 5.26], [5.01, -2.7, 6.22], [2.14, 2.72, 6.7], [4.3, 1.54, 7.59], [4.26, -1.03, 8.15], [1.38, 1.84, 9.07], [1.4, -0.74, 9.29], [2.92, 2.25, 11.69], [4.79, -1.46, 12.92], [2.65, -0.14, 13.32], [2.89, 2.31, 14.14], [5.74, -0.5, 14.91], [3.54, -1.94, 15.37], [1.43, -0.77, 16.33], [1.42, 1.77, 16.76], [4.3, -1.03, 17.73], [4.29, 1.51, 18.17], [2.15, 2.7, 19.12], [5.01, -2.72, 19.59], [2.87, -1.53, 20.55], [2.86, 1.01, 20.97], [5.74, -1.79, 21.95], [5.7, 0.74, 22.37], [3.62, 1.92, 23.35], [5.77, 5.89, 2.44], [7.86, 4.72, 3.42], [7.89, 2.19, 3.84], [5.01, 4.99, 4.82], [5.03, 2.45, 5.24], [7.18, 1.27, 6.18], [4.31, 6.68, 6.66], [6.45, 5.5, 7.64], [6.47, 2.95, 8.06], [3.67, 5.64, 8.98], [3.62, 3.21, 9.5], [5.68, 2.03, 10.46], [8.0, 3.44, 10.92], [5.02, 6.23, 11.64], [6.92, 2.56, 12.84], [4.75, 3.82, 13.02], [5.07, 6.26, 14.1], [7.87, 3.48, 14.87], [5.7, 2.03, 15.32], [3.6, 3.21, 16.35], [3.58, 5.75, 16.77], [6.45, 2.95, 17.72], [6.43, 5.49, 18.15], [4.3, 6.67, 19.12], [7.16, 1.26, 19.58], [5.02, 2.44, 20.55], [5.01, 4.99, 20.97], [7.88, 2.18, 21.95], [7.85, 4.71, 22.37], [5.76, 5.89, 23.35], [7.91, 9.87, 2.45], [10.0, 8.69, 3.43], [10.04, 6.16, 3.85], [7.16, 8.97, 4.83], [7.18, 6.43, 5.25], [9.3, 5.25, 6.21], [6.45, 10.65, 6.68], [8.63, 9.45, 7.67], [8.6, 6.96, 8.12], [5.71, 9.72, 9.09], [5.77, 7.19, 9.49], [7.86, 6.02, 10.48], [10.05, 7.58, 10.92], [8.32, 10.59, 11.4], [9.04, 6.54, 12.9], [6.88, 7.91, 12.64], [7.19, 10.15, 14.05], [10.0, 7.44, 14.93], [7.82, 6.02, 15.34], [5.76, 7.2, 16.31], [5.72, 9.72, 16.74], [8.59, 6.92, 17.73], [8.58, 9.46, 18.16], [6.44, 10.65, 19.11], [9.3, 5.23, 19.58], [7.16, 6.42, 20.54], [7.15, 8.96, 20.96], [10.03, 6.15, 21.95], [10.0, 8.68, 22.37], [7.91, 9.87, 23.35], [5.48, -0.7, 10.65]]}, "run_times": ["search for forms and paths on the learned potential PET-MAD (161 atoms): 1,279 s on 16 vCPUs (Intel Xeon).", "r²SCAN relaxations of forms, paths and saddles in the DFT code, 7 runs (161 atoms): 13 to 147 s each on one H100.", "force constants on the learned potential PET-MAD, from which DFT's optimiser starts, 6 runs (161 atoms): 43 to 269 s each on 8 vCPUs (AMD EPYC, Intel Xeon).", "search for forms and paths on the learned potential PET-MAD, 8 runs (80 to 161 atoms): 2 to 467 s each on 8 vCPUs (AMD EPYC, Intel Xeon).", "r²SCAN single point, with a search for lower electronic states, in the DFT code, 11 runs (161 to 432 atoms): 32 to 69 s each on one H100.", "PBEsol stresses of the perfect crystal, for its lattice, in the DFT code (3 atoms): 20 s on 16 vCPUs (AMD EPYC).", "PBEsol single point, with a search for lower electronic states, in the DFT code, 6 runs (161 to 432 atoms): 17 to 35 s each on one H100.", "RPBE stresses of the perfect crystal, for its lattice, in the DFT code (3 atoms): 19 s on 16 vCPUs (AMD EPYC).", "RPBE single point, with a search for lower electronic states, in the DFT code, 6 runs (161 to 432 atoms): 17 to 32 s each on one H100.", "r²SCAN single point, with a search for lower electronic states, in the DFT code (162 atoms): 27 s on one H200.", "PBEsol single point, with a search for lower electronic states, in the DFT code (162 atoms): 14 s on one H200.", "RPBE single point, with a search for lower electronic states, in the DFT code (162 atoms): 22 s on one H200.", "r²SCAN relaxations of forms, paths and saddles in the DFT code, 3 runs (80 atoms): 274 to 398 s each on 8 vCPUs (AMD EPYC 9755).", "r²SCAN single point, with a search for lower electronic states, in the DFT code, 6 runs (80 to 81 atoms): 231 to 507 s each on 8 vCPUs (AMD EPYC, AMD EPYC 9755).", "PBEsol single point, with a search for lower electronic states, in the DFT code, 4 runs (80 to 81 atoms): 78 to 174 s each on 8 vCPUs (AMD EPYC, AMD EPYC 9755).", "RPBE single point, with a search for lower electronic states, in the DFT code, 4 runs (80 to 81 atoms): 99 to 164 s each on 8 vCPUs (AMD EPYC, AMD EPYC 9755).", "r²SCAN relaxation (80 atoms): 66 s on 8 vCPUs (AMD EPYC 9755).", "rev-vdW-DF2 stresses of the perfect crystal, for its lattice, in the DFT code (3 atoms): 36 s on 16 vCPUs (Intel Xeon).", "rev-vdW-DF2 single point, with a search for lower electronic states, in the DFT code, 2 runs (80 to 81 atoms): 112 to 131 s each on 8 vCPUs (AMD EPYC, AMD EPYC 9755).", "r²SCAN relaxation (431 atoms): 16 s on one H100.", "rev-vdW-DF2 single point, with a search for lower electronic states, in the DFT code, 2 runs (431 to 432 atoms): 30 to 34 s each on one H100."]}